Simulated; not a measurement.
{"formula": "NbRhGe", "space_group": "F-43m", "property": "point defect", "of": {"defect": "Ge vacancy"}, "method": {"name": "r²SCAN supercell at one k-point, searched from several starting structures in PBEsol, corrected for its size, and set against HSE06's band edges", "program": "VASP 6.6.1, with our DFT code for the band edges and the permittivity, and pydefect 0.10.1 for the correction"}, "notes": ["The remaining notes are on the crystal's structure and ground state.", "In an intermetallic compound, boride, carbide or silicide of a transition metal, the gap in r²SCAN can be too wide as well as too narrow."], "caution": "Some of these results are doubtful; see the notes after them.", "values": {"host_band_gap_eV": 1.34, "stable_charges": [2, 1, 0], "further_charges_may_be_stable": true, "transition_levels": [{"charges": "+2/+1", "above_valence_band_eV": 0.69, "below_conduction_band_eV": 0.66}, {"charges": "+1/0", "above_valence_band_eV": 0.84, "below_conduction_band_eV": 0.51}], "formation_energy_with_fermi_level_at_valence_band_top_eV": {"+2": 2.1, "+1": 2.79, "0": 3.62}, "formation_energy_with_fermi_level_in_mid_gap_eV": 3.44, "growth_for_these_energies": {"favours_the_defect": "most", "chemical_potentials_from_elements_at_0_K_eV": {"Ge": -1.04}, "in_equilibrium_with": ["solid Nb₅Ge₃ from Alexandria", "solid NbRh₃ from the Materials Project"]}, "opposite_growth": {"chemical_potentials_from_elements_at_0_K_eV": {"Ge": -0.06}, "in_equilibrium_with": ["solid RhGe from the Materials Project", "solid NbGe₂ from the Materials Project"], "adds_to_formation_energy_eV": 0.98}, "unpaired_electrons": {"+2": 0, "+1": 1, "0": null}, "capture_of_a_carrier": {"charge_before": 1, "captures": "hole", "zero_phonon_line_eV": 0.69, "relaxation_energy_eV": 0.1, "mean_phonon_energy_meV": null, "huang_rhys_factor": null, "classical_barrier_to_nonradiative_capture_eV": null, "emission_peak_if_radiative_eV": 0.59, "emission_width_at_300_K_eV": 0.17}}, "structure": {"cell": {"a": 5.94}, "sites": [["Nb", "4a", 0, 0, 0], ["Rh", "4c", 0.25, 0.25, 0.25], ["Ge", "4b", 0.5, 0.5, 0.5]], "relaxed_in": "r²SCAN", "starting_structure": "a guess, made by putting other elements into a known structure and scaling its cell"}, "ground_state": {"method": "r²SCAN", "program": "our DFT code", "energy_above_hull_meV_per_atom": 7, "magnetic_order": "none"}, "notes_on_the_results": {"notes": ["Charges from +2 to −4 were calculated, in a supercell of 48 atoms whose images lie 10.3 Å apart. There, at one mean-value k-point, away from Γ, VASP relaxed 17 defect structures with PBEsol, and then, with r²SCAN, the best at each charge that the defect held. A relaxation stops, often at its first step in the second functional, once it is predicted to gain under 4 meV more in the first or 8 meV in the second, and that gain is counted. One that runs out of steps may have up to 50 meV left. The size correction (after Kumagai and Oba) uses a static permittivity of 29.", "Aligned by the mean electrostatic potential, HSE06's valence-band top lies 0.30 eV below r²SCAN's, and its conduction-band bottom 0.17 eV above r²SCAN's, whose gap is 0.87 eV with the supercell's settings. Unless it is said below, a deep level stays put while those edges move, so its depth changes by that edge's shift.", "At a charge of 0, its 4 nearest Rh (at first 2.57 Å away) move by under 0.05 Å on average, and its 6 nearest Nb (at first 2.97 Å away) move by under 0.05 Å on average. At a charge of −1, with three unpaired electrons and 70% of the atoms' spin on six Nb, its 4 nearest Rh (at first 2.57 Å away) move by under 0.05 Å on average, and its 6 nearest Nb (at first 2.97 Å away) move by under 0.05 Å on average. At a charge of +1, with one unpaired electron and 64% of the atoms' spin on five Nb, its 4 nearest Rh (at first 2.57 Å away) move about 0.05 Å inwards, and its 6 nearest Nb (at first 2.97 Å away) move about 0.05 Å outwards. At a charge of +2, its 4 nearest Rh (at first 2.57 Å away) move about 0.1 Å inwards, and its 6 nearest Nb (at first 2.97 Å away) move about 0.05 Å outwards.", "At a charge of +1 the defect can capture a hole from the valence-band top, which frees 0.69 eV. The atoms then move, by 1.4 amu^½ Å in mass-weighted distance, and give 0.10 eV to phonons, so the emission peaks at 0.59 eV. Of that relaxation, 0.04 eV is the correction for the cell's size, mostly for the ions' polarisation beyond it. The motion and its forces are only those within the cell. They relax too little within the cell for the phonons' energy to be told from noise, but by a classical estimate the band is 0.17 eV wide at half its height at 300 K. As it came, that energy is 21 meV, for a Huang–Rhys factor of 4.7, which is only for information. The two states' parabolas cross 0.90 eV up, which is the classical barrier to capture without light. Any error in HSE06's gap passes into these energies. With so little relaxation the barrier can't be told from noise either. In our tests in GaN, this method's emission peaks were 0.15 to 0.9 eV too low.", "The spin isn't settled, since with two unpaired electrons the charge of 0 lies only about 0.07 eV higher than with none; and with one unpaired electron the charge of −1 lies only about 0.14 eV higher than with three. This method has missed carriers that trap themselves on low-spin Co in its oxides, so it may miss one on Rh here, and a level near a band edge may in truth be deeper.", "The energy at a charge of −1 turns on whether one of its orbitals shifts with a band edge from r²SCAN to HSE06, so neither that nor its levels are settled. Whether a charge more negative than 0 is stable isn't known, since that turns on an energy that this method can't give.", "These numbers aren't settled, and are only for information. With the Fermi level at the valence-band top, the formation energy came out at 4.71 eV at a charge of −1, 6.16 eV at −2, 7.63 eV at −3 and 9.18 eV at −4. Counted from the valence-band top, the runs put the level (0/−1) at 1.08 eV.", "The charge +1 is stable by only 0.07 eV, which is within this method's error, so it may not be stable at all. Each charge's spin was chosen at a k-point that splits degenerate levels, and in PBEsol unless another came close there, so a higher one may be the true one.", "The remaining notes are on the crystal's structure and ground state.", "The crystal lies 7 meV per atom above another structure of this formula, one from the Materials Project in space group Pnma."], "on_the_method": {"known_error": "This sort of defect wasn't checked systematically, but donors' levels deeper than 0.1 eV were 0.4 eV from measured ones on average, and anion vacancies' 0.6 eV; formation energies were 0.5 eV off for Schottky and Frenkel pairs, nearly all in halides, and a like calculation of neutral oxygen vacancies was 0.8 eV off."}}, "run_times": {"this_property": ["Our DFT code, r²SCAN single point (3 atoms, 6×6×6 k-mesh): 5 s on 4 vCPUs (Intel Xeon).", "Our DFT code, HSE06 single point with band energies (3 atoms, 7×7×7 k-mesh, bands at 3 k-points): 23 s on 16 vCPUs (Intel Xeon).", "Our DFT code, r²SCAN single point with band energies (3 atoms, 7×7×7 k-mesh, bands at 4 k-points): 6 s on 4 vCPUs (Intel Xeon).", "Our DFT code, r²SCAN DFPT Γ-point phonons, permittivity and Born charges with their ground state (3 atoms, 432 k-points, 1,024-point k-mesh for the density and further k-points of its own for the field's response): 32 s on 4 vCPUs (Intel Xeon).", "pydefect, finite-size charge corrections, 23 runs: 2 to 3 s each on 4 vCPUs, summing to 48 s.", "Its runs, timed or not, include those on the perfect crystal, and any on an element, but not those behind its hull of competing phases."]}}